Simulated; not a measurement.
{"material": "amorphous SiO₂/largely crystalline HfO₂ with an oxide layer of 75% Rb and 25% Ta", "family": "dipole layers between amorphous silica and largely crystalline hafnia", "design": {"dopant": "Ta", "codopant": "Rb", "share": 75}, "added_cations_1e14_per_cm2": {"Rb": 5.44, "Ta": 1.81}, "method": "Learned potentials made this structure. NEP89 quenched the two films, and PET-MAD relaxed them, and then, with every mass set to 25 u, melted the middle of the stack at 5000 K, held it at 3200 K for 4.5 ps, cooled it to 1400 K in 9 ps and then to 100 K, and relaxed it. r²SCAN at 500 eV (PAW, Γ point, dipole correction) then relaxed it for up to 12 steps, towards 0.12 eV/Å. Atoms tagged 0 stayed where the potentials put them, and those tagged 2 moved as one body. The undoped stacks' and crystalline oxides' values were calculated beforehand in the DFT code, with the same PAW files. A threshold shift is the vacuum step of a blank, which is the same stack with a layer of HfO₂, less this stack's.", "check_against_measurements": "This method missed its check: for six elements, differences between mean shifts were 0.32 V off, where 0.25 was allowed and predicting no change gives 0.44. That supports a large change's direction, and not its size. The other quantities are unchecked. No measured shift was compared for Rb.", "limits": "There is no silicon channel, gate metal or fixed charge, and the layer was put at the interface by hand. The potentials have no explicit long-range electrostatics. PET-MAD's energies favour large dipoles more than r²SCAN's do, so it probably exaggerates differences between layers. The slab's free faces can set its gap. The melt's height is fixed by an assumed volume for each oxide, which the added thickness mostly repeats.", "note": "This is one small glass. Its step scatters from glass to glass by 0.6 to 1.2 V, depending on the layer, so only the mean of many is a prediction. A state's shares are as the DFT code divides it among the atoms, and another division would give other shares.", "zero_of_the_shifts": "The blank only adds HfO₂ to HfO₂, which should shift nothing, yet its vacuum step lies 0.26 ± 0.05 V from that of the stack with no layer, for an unknown cause. So the zero of these shifts is unsure by about that much, and those from the blank were mostly more negative than the measured ones.", "threshold_shift_of_all_cells_V": {"mean": -1.514, "standard_error": 0.102, "cells": 122, "mean_from_the_stack_with_no_layer": -1.242}, "r2SCAN": {"vacuum_step_hafnia_less_silica_eV": 0.012, "slab_gap_eV": 3.716, "highest_filled_state_shares": {"O": 0.95, "Si": 0.0, "Hf": 0.04, "Rb": 0.0, "Ta": 0.0}, "lowest_empty_state_shares": {"O": 0.4, "Si": 0.01, "Hf": 0.22, "Rb": 0.02, "Ta": 0.36}, "threshold_shift_V": -1.114, "largest_force_left_eV_per_angstrom": 0.064, "dopants": {"Rb": {"effective_coordination_number": 6.39, "oxygen_bond_angstrom": 2.952, "share_of_its_oxygens_on_Si": 0.34, "share_of_its_oxygens_on_Hf": 0.71}, "Ta": {"effective_coordination_number": 4.68, "oxygen_bond_angstrom": 1.906, "share_of_its_oxygens_on_Si": 0.1, "share_of_its_oxygens_on_Hf": 0.8}}, "Si_O_Si_bridges": 45, "oxygens_on_one_Si": 6, "O_O_bonds": 0}, "structure_from_the_learned_potentials": {"cell_angstrom": [10.5, 10.5, 29.0], "elements": "O Si O Si O O Si Si O Si O Si O O O O Si O O O O Si Si O O O Si O O O O O Si O O O O Si O O O O Si O O Si Si Si O O O Si O O Si O O O O O O Si Si O O O O O Si Si Si Si O O O O O Hf O Hf O Hf O O O O Hf O O O Hf O O O Hf Hf O O O O O Hf O O O Hf O O O O O Hf Hf Hf Hf Hf Hf O O Hf O O O O Hf Hf O Hf O O Hf O Hf O O O O Hf Hf Hf O O O O O Rb O Ta Rb Rb O Ta O O O Rb Rb O Rb O", "tags": "1100011110000011101010000110011010101000100101000000110010011111111111001212111211112212122112111112212212221221121221222122121222221111221212111111111111111111", "positions_angstrom": [[1.518, 0.044, 12.789], [6.524, 2.411, 10.89], [5.775, 4.204, 5.295], [0.482, 7.724, 5.938], [7.397, 4.171, 7.305], [2.948, 3.841, 9.783], [5.645, 10.247, 10.56], [4.531, 7.721, 11.541], [5.059, 2.744, 13.922], [7.151, 4.893, 5.858], [1.87, 5.605, 8.174], [2.647, 4.184, 8.184], [4.549, 8.046, 6.196], [10.038, 4.964, 7.17], [6.8, 2.498, 9.329], [7.488, 5.248, 9.85], [6.456, 6.454, 9.546], [0.224, 9.252, 5.394], [7.473, 7.734, 9.56], [6.677, 8.81, 7.309], [5.858, 1.047, 11.452], [1.114, 0.074, 5.847], [10.056, 5.0, 5.539], [2.691, 8.866, 8.1], [0.391, 0.531, 7.215], [7.024, 3.175, 19.352], [3.641, 3.307, 11.168], [0.072, 7.45, 7.514], [1.223, 1.496, 5.066], [10.117, 6.159, 9.638], [0.384, 1.839, 11.5], [8.544, 4.627, 5.034], [2.96, 9.36, 9.604], [0.797, 4.043, 5.058], [3.055, 1.795, 11.36], [3.434, 2.932, 5.35], [6.902, 10.217, 9.573], [5.918, 7.465, 6.827], [4.088, 4.281, 7.449], [10.306, 6.548, 5.056], [4.117, 7.437, 13.082], [8.363, 1.619, 7.4], [0.286, 5.98, 8.194], [9.713, 3.822, 10.222], [2.669, 10.062, 5.9], [3.992, 3.95, 14.024], [9.507, 0.617, 8.022], [7.537, 9.067, 8.655], [5.611, 6.534, 8.12], [2.092, 7.518, 5.886], [8.942, 9.605, 8.127], [4.738, 3.371, 6.252], [8.045, 2.448, 11.517], [9.616, 1.237, 9.507], [7.131, 2.637, 7.79], [1.788, 3.089, 7.312], [8.983, 5.809, 12.002], [5.706, 2.26, 7.023], [6.842, 6.506, 5.89], [4.87, 5.321, 14.271], [4.322, 10.236, 9.634], [9.506, 2.306, 10.697], [4.3, 6.809, 14.62], [5.359, 6.55, 10.775], [5.28, 3.45, 11.148], [3.197, 8.115, 10.671], [5.535, 9.002, 11.596], [1.77, 10.311, 10.167], [1.725, 0.876, 11.402], [9.019, 5.298, 10.522], [1.808, 2.898, 5.674], [3.081, 8.616, 6.534], [8.318, 4.909, 17.877], [1.978, 8.992, 23.962], [4.266, 1.2, 16.345], [5.478, 8.99, 23.958], [5.365, 7.608, 15.537], [0.411, 1.055, 19.452], [8.973, 0.223, 20.293], [3.729, 2.592, 23.524], [1.976, 5.129, 20.314], [3.541, 3.922, 19.779], [9.736, 2.21, 13.774], [0.781, 6.053, 18.05], [3.731, 4.062, 22.133], [7.231, 4.06, 22.142], [1.82, 5.383, 16.508], [1.987, 6.549, 23.906], [10.138, 10.465, 17.936], [0.228, 4.065, 22.145], [7.228, 2.588, 23.528], [6.456, 6.831, 18.655], [5.622, 0.134, 20.245], [8.978, 6.548, 23.913], [3.706, 0.303, 19.36], [5.864, 1.741, 15.451], [2.139, 0.783, 18.069], [3.264, 4.45, 17.856], [7.662, 8.93, 17.154], [1.982, 3.74, 23.954], [7.232, 1.335, 21.942], [5.892, 8.203, 17.415], [3.737, 6.59, 21.948], [0.221, 1.339, 21.947], [5.276, 4.916, 20.295], [5.481, 5.179, 22.43], [0.226, 9.31, 22.148], [7.231, 6.588, 21.951], [9.588, 2.651, 19.007], [3.727, 9.31, 22.141], [8.976, 3.739, 23.962], [7.188, 5.26, 19.638], [0.326, 4.399, 19.248], [3.73, 7.841, 23.534], [0.245, 3.01, 15.326], [0.228, 7.843, 23.541], [8.978, 5.18, 22.438], [1.968, 10.368, 20.331], [5.48, 1.296, 23.894], [7.229, 7.84, 23.538], [3.727, 1.335, 21.942], [9.179, 2.22, 16.331], [7.231, 9.307, 22.143], [5.48, 6.546, 23.907], [8.695, 0.024, 16.559], [0.227, 2.592, 23.532], [1.603, 2.795, 19.689], [5.48, 10.424, 22.425], [0.231, 6.591, 21.956], [8.976, 8.991, 23.966], [1.977, 10.427, 22.43], [5.476, 3.738, 23.954], [7.27, 1.178, 19.878], [9.878, 9.922, 14.965], [9.059, 10.243, 12.221], [4.385, 9.248, 18.218], [1.977, 1.3, 23.898], [8.977, 10.428, 22.431], [2.804, 2.379, 17.06], [1.982, 5.181, 22.432], [4.161, 2.195, 18.922], [8.975, 1.297, 23.905], [0.477, 4.989, 15.06], [7.177, 0.375, 15.117], [7.374, 1.113, 17.849], [7.615, 8.35, 13.48], [9.113, 5.203, 20.296], [8.05, 3.086, 17.627], [2.508, 7.637, 19.762], [7.689, 4.422, 13.838], [0.936, 3.578, 17.234], [10.18, 0.42, 13.402], [6.644, 3.316, 16.349], [1.593, 1.661, 15.507], [3.217, 4.114, 12.545], [9.403, 8.025, 19.397], [1.162, 6.327, 12.479], [2.879, 6.78, 15.39], [2.164, 9.557, 15.893], [2.984, 3.844, 15.284]]}, "structure_after_r2SCAN": {"cell_angstrom": [10.5, 10.5, 29.0], "elements": "O Si O Si O O Si Si O Si O Si O O O O Si O O O O Si Si O O O Si O O O O O Si O O O O Si O O O O Si O O Si Si Si O O O Si O O Si O O O O O O Si Si O O O O O Si Si Si Si O O O O O Hf O Hf O Hf O O O O Hf O O O Hf O O O Hf Hf O O O O O Hf O O O Hf O O O O O Hf Hf Hf Hf Hf Hf O O Hf O O O O Hf Hf O Hf O O Hf O Hf O O O O Hf Hf Hf O O O O O Rb O Ta Rb Rb O Ta O O O Rb Rb O Rb O", "tags": "1100011110000011101010000110011010101000100101000000110010011111111111001212111211112212122112111112212212221221121221222122121222221111221212111111111111111111", "positions_angstrom": [[1.542, -0.003, 12.72], [6.526, 2.408, 10.886], [5.775, 4.204, 5.295], [0.482, 7.724, 5.938], [7.397, 4.171, 7.305], [2.931, 3.831, 9.767], [5.642, 10.238, 10.569], [4.501, 7.714, 11.526], [5.086, 2.672, 13.787], [7.151, 4.893, 5.858], [1.87, 5.605, 8.174], [2.647, 4.184, 8.184], [4.549, 8.046, 6.196], [10.038, 4.964, 7.17], [6.825, 2.48, 9.325], [7.476, 5.239, 9.836], [6.454, 6.452, 9.545], [0.224, 9.252, 5.394], [7.479, 7.724, 9.545], [6.677, 8.81, 7.309], [5.86, 1.045, 11.446], [1.114, 0.074, 5.847], [10.056, 5.0, 5.539], [2.691, 8.866, 8.1], [0.391, 0.531, 7.215], [6.982, 3.004, 19.265], [3.64, 3.286, 11.139], [0.072, 7.45, 7.514], [1.223, 1.496, 5.066], [10.101, 6.141, 9.629], [0.407, 1.858, 11.469], [8.544, 4.627, 5.034], [2.96, 9.376, 9.594], [0.797, 4.043, 5.058], [3.073, 1.771, 11.326], [3.434, 2.932, 5.35], [6.903, 10.201, 9.586], [5.918, 7.465, 6.827], [4.088, 4.281, 7.449], [10.306, 6.548, 5.056], [4.062, 7.38, 13.043], [8.363, 1.619, 7.4], [0.286, 5.98, 8.194], [9.683, 3.8, 10.191], [2.669, 10.062, 5.9], [4.023, 3.873, 13.961], [9.507, 0.617, 8.022], [7.537, 9.067, 8.655], [5.611, 6.534, 8.12], [2.092, 7.518, 5.886], [8.942, 9.605, 8.127], [4.738, 3.371, 6.252], [8.043, 2.434, 11.516], [9.615, 1.224, 9.507], [7.131, 2.637, 7.79], [1.788, 3.089, 7.312], [8.963, 5.772, 11.991], [5.706, 2.26, 7.023], [6.842, 6.506, 5.89], [4.893, 5.251, 14.191], [4.337, 10.227, 9.617], [9.504, 2.291, 10.699], [4.286, 6.717, 14.559], [5.351, 6.558, 10.76], [5.274, 3.445, 11.077], [3.181, 8.125, 10.65], [5.501, 8.998, 11.605], [1.769, 10.346, 10.103], [1.728, 0.876, 11.369], [9.006, 5.275, 10.508], [1.808, 2.898, 5.674], [3.081, 8.616, 6.534], [8.203, 4.751, 17.752], [1.904, 8.825, 23.85], [4.253, 1.053, 16.197], [5.404, 8.823, 23.846], [5.357, 7.53, 15.448], [0.357, 0.894, 19.354], [8.905, 0.068, 20.176], [3.655, 2.425, 23.412], [1.917, 4.963, 20.209], [3.483, 3.743, 19.708], [9.674, 2.09, 13.716], [0.722, 5.884, 17.955], [3.657, 3.895, 22.021], [7.156, 3.894, 22.03], [1.804, 5.23, 16.448], [1.913, 6.382, 23.794], [10.116, 10.29, 17.827], [0.154, 3.898, 22.033], [7.153, 2.421, 23.416], [6.366, 6.682, 18.565], [5.548, -0.031, 20.138], [8.903, 6.381, 23.801], [3.635, 0.147, 19.263], [5.846, 1.571, 15.282], [2.108, 0.653, 17.945], [3.226, 4.306, 17.787], [7.639, 8.773, 17.074], [1.908, 3.574, 23.842], [7.158, 1.169, 21.83], [5.862, 8.076, 17.342], [3.662, 6.423, 21.836], [0.146, 1.172, 21.835], [5.216, 4.738, 20.186], [5.407, 5.012, 22.318], [0.152, 9.143, 22.036], [7.157, 6.421, 21.839], [9.554, 2.508, 18.881], [3.653, 9.143, 22.029], [8.902, 3.572, 23.85], [7.118, 5.102, 19.539], [0.274, 4.235, 19.169], [3.655, 7.674, 23.423], [0.205, 2.87, 15.273], [0.154, 7.677, 23.43], [8.904, 5.013, 22.326], [1.888, 10.186, 20.207], [5.405, 1.129, 23.782], [7.154, 7.673, 23.426], [3.653, 1.168, 21.83], [9.146, 2.057, 16.266], [7.156, 9.141, 22.032], [5.406, 6.379, 23.796], [8.668, -0.13, 16.477], [0.152, 2.425, 23.42], [1.555, 2.619, 19.611], [5.405, 10.257, 22.313], [0.156, 6.424, 21.844], [8.902, 8.824, 23.854], [1.902, 10.26, 22.319], [5.402, 3.571, 23.843], [7.197, 1.004, 19.78], [9.879, 9.765, 14.874], [9.126, 10.152, 12.139], [4.339, 9.117, 18.102], [1.902, 1.133, 23.787], [8.902, 10.261, 22.32], [2.817, 2.239, 16.953], [1.907, 5.014, 22.32], [4.116, 2.036, 18.815], [8.9, 1.13, 23.793], [0.476, 4.84, 14.978], [7.192, 0.225, 14.985], [7.34, 0.935, 17.753], [7.65, 8.263, 13.434], [9.049, 5.036, 20.176], [7.981, 2.918, 17.542], [2.552, 7.442, 19.627], [7.728, 4.43, 13.923], [0.942, 3.412, 17.142], [10.202, 0.325, 13.361], [6.6, 3.115, 16.224], [1.576, 1.546, 15.343], [3.214, 4.087, 12.508], [9.405, 7.855, 19.324], [1.101, 6.286, 12.583], [2.869, 6.643, 15.329], [2.15, 9.426, 15.834], [3.043, 3.73, 15.23]]}, "run_times": ["melt and quench of 2 cells with the learned potential PET-MAD, 64 runs (160 atoms): 2,483 to 6,581 s each on 4 vCPUs (AMD EPYC, Intel Xeon).", "r²SCAN relaxation, 122 runs (160 atoms): 119 to 1,539 s each on 16 vCPUs (AMD EPYC, Intel Xeon).", "HSE06 single point, 3 runs (160 atoms): 380 to 467 s each on 16 vCPUs (AMD EPYC)."]}